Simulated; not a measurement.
{"material": "amorphous Sb₂₇Ge₅S₅₀Se₁₈", "nominal_atomic_percent": {"Ge": 5.0, "S": 50.0, "Sb": 27.0, "Se": 18.0}, "how_its_cells_were_made": "A learned potential (a NEP) cooled 6 melts of about 100 atoms (starting temperature 1200 K) at 0.7 K/ps, under 0.3 GPa, and another, PET-MAD, annealed them. VASP, in r²SCAN+rVV10 without spin, then relaxed each glass's atoms and volume at 0 K. The melts were cooled under a load, which was chosen to bring six trial glasses near their measured densities. So fast a quench leaves more disorder than a real glass has, and the composition may really crystallise or unmix.", "cell": "Number 2 of 6. One cell's values scatter about the glass's.", "atoms_in_the_cell": {"Ge": 5, "S": 51, "Sb": 28, "Se": 18}, "structure": {"method": "A learned potential's quench, last relaxed in r²SCAN+rVV10 by our DFT code.", "cubic_cell_side_angstrom": 14.126, "positions_angstrom": {"Ge": [[13.17, 13.95, 8.22], [11.91, 4.49, 8.92], [8.52, 4.25, 9.21], [0.56, 0.2, 1.03], [7.37, 9.37, 7.59]], "S": [[0.38, 0.5, 9.76], [2.47, 9.1, 5.31], [1.52, 7.14, 0.46], [5.35, 9.21, 6.61], [12.31, 6.52, 9.8], [7.82, 9.89, 3.59], [9.71, 12.02, 1.4], [11.04, 0.39, 8.58], [10.77, 8.79, 6.7], [13.7, 4.02, 7.63], [0.34, 9.99, 2.17], [7.17, 2.48, 5.98], [8.04, 0.67, 5.97], [2.94, 0.56, 4.71], [4.57, 11.02, 9.6], [13.26, 11.83, 11.01], [13.94, 1.26, 2.85], [2.9, 5.72, 9.55], [1.13, 1.54, 13.48], [5.13, 0.02, 7.88], [10.1, 4.49, 7.61], [2.65, 11.93, 6.99], [3.62, 3.12, 7.18], [7.27, 9.02, 9.79], [10.98, 9.92, 5.03], [4.1, 6.15, 6.03], [10.76, 9.55, 10.24], [12.58, 5.71, 4.95], [6.16, 3.01, 13.04], [11.81, 2.27, 0.09], [13.63, 8.86, 12.6], [1.64, 4.21, 4.47], [13.2, 11.78, 7.56], [6.57, 4.97, 8.31], [3.08, 4.4, 12.77], [10.52, 7.37, 13.31], [8.25, 10.41, 12.74], [13.21, 5.23, 13.29], [13.8, 0.69, 6.21], [12.81, 3.77, 5.84], [10.9, 2.98, 3.31], [2.51, 13.36, 1.49], [4.9, 0.05, 4.39], [9.97, 7.22, 3.03], [5.07, 12.15, 4.53], [10.76, 13.25, 4.99], [3.9, 7.97, 12.1], [4.41, 2.43, 10.2], [3.81, 9.89, 1.96], [2.82, 12.29, 12.21], [3.71, 6.23, 2.58]], "Sb": [[1.91, 9.64, 0.3], [12.93, 7.39, 0.33], [2.08, 11.6, 9.69], [2.76, 0.56, 7.25], [13.15, 12.64, 5.24], [3.88, 8.07, 9.58], [5.04, 4.42, 0.64], [8.78, 8.86, 1.55], [5.9, 2.53, 8.21], [10.87, 0.82, 1.91], [4.04, 3.9, 4.85], [10.52, 1.23, 6.28], [12.82, 13.97, 12.11], [11.26, 5.64, 11.8], [2.21, 10.81, 3.58], [4.78, 4.74, 10.93], [3.49, 0.76, 13.92], [8.23, 12.75, 13.59], [12.92, 3.4, 1.98], [11.7, 10.4, 12.31], [8.74, 10.97, 10.38], [5.06, 11.41, 12.1], [5.13, 11.66, 7.04], [5.58, 7.69, 3.28], [1.86, 6.55, 12.07], [2.23, 6.67, 4.61], [7.83, 12.26, 3.01], [8.63, 2.98, 13.26]], "Se": [[7.33, 4.0, 2.44], [13.97, 7.11, 5.76], [8.8, 7.76, 6.59], [6.48, 13.56, 11.7], [10.11, 13.67, 11.95], [3.87, 2.46, 1.78], [13.0, 12.8, 0.4], [7.18, 5.63, 4.09], [6.52, 7.72, 0.89], [6.14, 12.35, 0.98], [8.09, 1.96, 9.62], [11.64, 8.62, 3.29], [8.33, 1.12, 1.01], [11.59, 3.17, 10.85], [8.67, 5.61, 11.14], [1.48, 9.04, 9.42], [8.87, 4.92, 0.83], [7.83, 11.66, 7.21]]}}, "density": {"method": "The volume that VASP's r²SCAN+rVV10 gave after the learned potential's quench.", "known_error": "It was about 4% under the measured density in 32 chalcogenide glasses and films.", "g_per_cm3": 4.02}, "thermal_conductivity": {"method": "Calculated by the harmonic theory of Allen and Feldman, in r²SCAN+rVV10 without spin, by our plane-wave PAW DFT code. That relaxed the cell's atoms again at its volume, to 0.003 eV/Å, and found its force constants by perturbation theory, at 300 eV and Γ. They were interpolated to 4×4×4 wavevectors. The long-ranged forces of the Born charges are left out in this cell, where the filled and empty levels at that k-point, which may be a defect's, lie within 0.5 eV, and the levels there are smeared by 0.05 eV. A mode's diffusivity sums its couplings to the others by the heat flux, and we gave that sum's delta function a Gaussian's standard deviation of 0.49 meV, which is four spacings of the lower half of the modes. The modes have Bose–Einstein statistics, and the structure is frozen at every temperature. Anharmonicity, the long free paths of sound waves, any electrons' heat and a film's interfaces are left out.", "known_error": "It usually reads low, and it failed its check on changes. For about 35 chalcogenide glasses and films at room temperature, it gave a median of about 0.75 of the measured value, and 0.6 to 1.15 for eight in ten. Most bulk selenides read about 0.7, as did Ge₂Sb₂Te₅, the best-measured film, while one laboratory's films and two Te-rich glasses mostly read high. It followed the changes among bulk Ge–Ga–Se glasses, but among like tellurides it did worse than assuming none. Other temperatures are unchecked, and many such glasses soften or crystallise below 600 K.", "at_300_k_w_per_m_k": 0.155, "along_x_y_and_z_at_300_k_w_per_m_k": [0.165, 0.151, 0.149], "by_temperature_w_per_m_k": {"100 K": 0.131, "150 K": 0.144, "200 K": 0.15, "250 K": 0.153, "300 K": 0.155, "400 K": 0.157, "500 K": 0.158, "600 K": 0.158}}, "run_times": ["r²SCAN+rVV10 relaxation, perturbation theory and Allen–Feldman sums in our DFT code (102 atoms): 671 s on 16 vCPUs (AMD EPYC)."]}